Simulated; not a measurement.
{"formula": "ScRuB2", "space_group": "Pnma", "property": "Bader charges", "method": {"name": "r²SCAN, with Bader's analysis of the density", "program": "our DFT code", "known_error": "In our tests on over 100 crystals, our DFT code's and VASP's mean charges of an element differed by 0.01 e in the median, and by about 0.3 e at most, in perchlorates, where our DFT code's match a calculation with all the electrons."}, "notes": ["A Bader charge is not an oxidation state: in a salt it's usually smaller, and in an alloy it also counts how the atoms share the space.", "Our own script averages the atoms' charges, and gives any maximum of the density on a bond between two like atoms of a non-metal or metalloid to those atoms.", "Electrons between the atoms, as in an electride, count as an atom's unless the density has a maximum there."], "values": {"mean_charges_e": {"Sc": 1.62, "Ru": -0.44, "B": -0.59}, "mean_basin_volumes_Å3": {"Sc": 9.9, "Ru": 16.7, "B": 9.1}}, "structure": {"cell": {"a": 5.646, "b": 5.172, "c": 6.132}, "sites": [["Sc", "4c", 0.0112, 0.25, 0.1705], ["Ru", "4c", 0.1805, 0.25, 0.679], ["B", "8d", 0.1415, 0.582, 0.4668]], "relaxed_in": "r²SCAN", "starting_structure": "a calculated one, made by putting other elements into a structure from the Materials Project or the Crystallography Open Database and relaxing it with the learned potential PET-OMat"}, "ground_state": {"method": "r²SCAN", "program": "our DFT code", "energy_above_hull_meV_per_atom": 22, "magnetic_order": "none"}, "run_times": {"this_property": ["Our DFT code, r²SCAN single point with Bader charges (16 atoms, 504 k-points): 16 s on 16 vCPUs (AMD EPYC)."]}}